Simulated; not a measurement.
{"formula": "SrPdIrO6", "space_group": "P-31c", "property": "refractive index and optical absorption", "method": {"name": "r²SCAN by independent particles, moved to HSE06's gap, without excitons, local fields, phonons or spin–orbit coupling", "program": "dft", "known_error": "We have no test on magnets, and in our tests on 54 other crystals with direct gaps over 1.2 eV, it missed the refractive index measured below the gap by 3% on average."}, "notes": ["Spin–orbit coupling, which is left out, may change the gap and this spectrum.", "The onsets share the error of HSE06's gap. In our one test on a magnet of a 4d or 5d metal HSE06's gap was about 2 eV wider than the measured one, and in 44 magnetic insulators of 3d metals it missed by 0.7 eV on average.", "Coordinates of k are in the reciprocal axes of the conventional cell.", "The remaining notes are on the crystal's structure and ground state.", "The magnetic orders were compared without spin–orbit coupling, which is strong on Ir, and can change which is lowest.", "r²SCAN can choose the wrong magnetic order, or give one to a crystal that really has none."], "caution": "Some of these results are doubtful; see the notes after them.", "values": {"refractive_index_at_long_wavelengths": 2.59, "electronic_permittivity": 6.72, "refractive_index_at_589_nm": 3.07, "refractive_index_at_589_nm_by_polarisation": {"across c": 3.28, "along c": 2.62}, "birefringence_at_long_wavelengths": 0.337, "birefringence_at_589_nm": 0.661, "abbe_number": null, "onset_of_direct_absorption_at_1_per_μm_eV": 2.01, "onset_above_band_gap_eV": 0.14, "onset_of_direct_absorption_at_10_per_μm_eV": 2.37, "direct_absorption_at_589_nm_per_μm": 4.0, "efficiency_of_an_ideal_solar_cell_0.5_μm_thick_by_direct_absorption_percent": 20.5}, "structure": {"cell": {"a": 5.199, "c": 10.728}, "sites": [["Sr", "2b", 0, 0, 0], ["Pd", "2c", "1/3", "2/3", 0.25], ["Ir", "2d", "2/3", "1/3", 0.25], ["O", "12i", 0.0093, 0.3746, 0.6504]], "relaxed_in": "r²SCAN", "starting_structure": "a calculated one from the Alexandria database"}, "ground_state": {"method": "r²SCAN", "program": "dft", "energy_above_hull_meV_per_atom": 0, "magnetic_order": "antiferromagnetic"}, "notes_on_the_results": {"notes": ["Every transition is moved up by 1.20 eV, which makes the least direct gap 2.01 eV, as in HSE06. The band gap in HSE06 is 1.88 eV, and without phonons nothing is absorbed between the two.", "The transition across r²SCAN's least direct gap, at a point near k = (0.42, 0, 0.13), is weak: its Kane energy 2|p|²/m is 0.02 eV, as a mean over polarisations (0.01 across c and 0.04 along c). No transition at that point up to 3.0 eV higher has a mean Kane energy of 1 eV.", "Up to 9 eV, the mean ε₂, smoothed, has peaks of 8.5 at 2.8 eV, 7.0 at 3.6 eV, 7.5 at 5.5 eV and 9.3 at 8.1 eV.", "Light of 589 nm lies above the direct gap, so the index there is the real part of a complex one, which we haven't tested and which can change fast with the wavelength. The mean index rises by 0.2120 from 656 to 486 nm, for an Abbe number of 9.8, which doesn't count, since the crystal absorbs at or near those wavelengths.", "Sunlight (AM1.5G) offers 17.5 mA/cm² above the band gap of 1.88 eV, of which a film 500 nm thick on a mirror, with no reflection at its front, absorbs 14.1 by direct transitions. With only the radiative loss of a perfect absorber with that gap, a film's efficiency would be 20.5%. That is as uncertain as the absorption near the edge.", "The shift exceeds the gap that it corrects, so the strength of the absorption near the edge is uncertain. Where that absorption is strong, the index is uncertain too, even at long wavelengths. In a magnet one shift for all transitions is crude, and those within an ion's own shell, which colour many such crystals, are missing. If p, d or f levels of Ir form a band edge, spin–orbit coupling mixes them, which can brighten a weak or forbidden transition, though not one that parity forbids.", "The remaining notes are on the crystal's structure and ground state.", "Without a U, the gap in r²SCAN of a compound with moments on an open d shell can be several times too narrow."]}, "run_times": {"this_property": ["HSE06 single point with band energies (18 atoms, 32 k-points, bands at 1 k-point, spin-polarised): 74 s on 16 vCPUs (AMD EPYC).", "r²SCAN single point with independent-particle optics, 2 runs (18 atoms, 196 k-points, spin-polarised): 37 s (1 k-point for the optics, 54 empty bands) and 9.6 min (85 empty bands) on 16 vCPUs (AMD EPYC).", "Together these used 3.0 vCPU-hours."]}}